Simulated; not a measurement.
{"formula": "Cs2Ag2HfTe4", "space_group": "C222", "property": "band gap", "method": {"name": "HSE06, without phonons or spin–orbit coupling, but for the values that name the coupling", "program": "dft", "known_error": "In our tests on nine compounds of Cu with an early transition metal, HSE06 was usually too wide, by 0.3 eV on average, and in two such oxides of Ag it was within 0.25."}, "notes": ["The change that spin–orbit coupling makes to the gap is from HSE06 made self-consistent with it.", "Coordinates of k are in the reciprocal axes of the conventional cell."], "values": {"band_gap_eV": 2.1, "gap_type": "indirect", "valence_top_at": "zone-boundary point k = (0, 0, 0.5)", "conduction_bottom_at": "zone-boundary point k = (0, 1, 0)", "least_direct_gap_eV": 2.56, "least_direct_gap_at": "zone-boundary point k = (0, 0, 0.5)", "band_gap_with_spin_orbit_eV": 2.08, "least_direct_gap_with_spin_orbit_eV": 2.53}, "structure": {"cell": {"a": 6.541, "b": 15.196, "c": 6.534}, "sites": [["Cs", "4k", 0.25, 0.25, 0.2612], ["Ag", "2a", 0, 0, 0], ["Ag", "2c", 0.5, 0, 0.5], ["Hf", "2b", 0, 0.5, 0], ["Te", "8l", 0.2405, 0.3943, 0.7608]], "relaxed_in": "r²SCAN+rVV10", "starting_structure": "a calculated one, made by putting other elements into a structure from the Materials Project or the Crystallography Open Database and relaxing it with the learned potential PET-OMat"}, "ground_state": {"method": "r²SCAN+rVV10", "program": "dft", "energy_above_hull_meV_per_atom": 0, "band_gap_eV": 1.7, "band_gap_with_spin_orbit_eV": 1.68, "magnetic_order": "none"}, "run_times": {"this_property": ["HSE06 single point with band energies, 2 runs (9 atoms): 34 s (3×3×3 k-mesh, bands at 2 k-points) and 59 s (36 k-points, bands at 4 k-points) on 16 vCPUs (Intel Xeon).", "HSE06+SOC single point with band energies (9 atoms, 3×3×3 k-mesh, bands at 2 k-points): 2.6 min on 32 vCPUs (Intel Xeon).", "Together these used 1.8 vCPU-hours."]}}